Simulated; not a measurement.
{"formula": "Ti4WCo5", "space_group": "P4/mmm", "property": "magnetic moments under pressure", "method": {"name": "r²SCAN, from cells of slightly less and more volume with the shape and atoms relaxed, at 0 K", "program": "dft", "known_error": "In our tests of r²SCAN on three strongly magnetic metals, the net moment's fall with pressure was within 12% of the measured one in two of them, but three times too small in YFe₂, and in 29 crystals whose d ln m/d ln V was 1 or more, another meta-GGA found no magnetic order in half, and typically differed by a factor of two in the rest."}, "notes": ["The values leave out spin–orbit coupling.", "The remaining notes are on the crystal's structure and ground state.", "r²SCAN puts the magnetic metals Cr, Fe and Co too low in energy beside many of their compounds, so one that has been made can seem unstable, most of all where that element is among its competing phases.", "r²SCAN can give a metal moments that are too large, or that the real one lacks, and can choose the wrong order."], "structure": {"cell": {"a": 2.993, "c": 14.928}, "sites": [["Ti", "2g", 0, 0, 0.2008], ["Ti", "2g", 0, 0, 0.4001], ["W", "1a", 0, 0, 0], ["Co", "1d", 0.5, 0.5, 0.5], ["Co", "2h", 0.5, 0.5, 0.1002], ["Co", "2h", 0.5, 0.5, 0.299]], "relaxed_in": "r²SCAN", "starting_structure": "a calculated one from the Alexandria database"}, "values": {"log_moment_slope_with_log_volume": 1.64, "hydrostatic_bulk_modulus_GPa": 178}, "ground_state": {"method": "r²SCAN", "program": "dft", "energy_above_hull_meV_per_atom": 37, "magnetic_order": "ferromagnetic"}, "notes_on_the_results": {"notes": ["With 2% less and more volume (steps of 0.02 in ln V), and the shape and atoms relaxed, in the same magnetic order, the pressure changes by +3.71 and −3.41 GPa, which is a bulk modulus of 178 GPa. Each 1% of volume changes a by 0.33% and c by 0.33%.", "The integral of the spin density's size, which is 0.98 μB per atom, changes by −3.26% when squeezed and by +3.30% when stretched, so d ln m/d ln V is 1.64. The net moment changes by −0.023 and +0.016 μB per formula unit."]}, "run_times": {"this_property": ["r²SCAN relaxation in a fixed cell, 5 runs (10 atoms, 676 k-points, spin-polarised): from 13 s to 57 s (both of those: 3 steps) on 16 vCPUs, summing to 2.6 min."]}}